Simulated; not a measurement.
{"formula": "Cu2Fe3Ti(PO4)6", "space_group": "P1", "property": "band gap", "method": {"name": "HSE06, without phonons or spin–orbit coupling", "program": "dft", "known_error": "In our tests on 44 magnetic insulators of 3d metals, HSE06 missed the measured gap, mostly an edge of absorption, by 0.7 eV on average, and was usually too wide."}, "notes": ["The least direct gap is taken within one spin.", "HSE06 can hold up moments and open a false gap in a compound that is really a metal, as many with one d electron or a mixed valence are.", "Coordinates of k are in the reciprocal axes of the conventional cell.", "The remaining notes are on the crystal's structure and ground state.", "r²SCAN binds monovalent Cu in oxides too weakly against divalent Cu and the metal, by about 0.1 eV for each Cu atom in our test against measurement. So it makes Cu₂O unstable against CuO and Cu, though the real one is stable.", "r²SCAN+U can choose the wrong magnetic order, or give one to a crystal that really has none."], "caution": "Some of these results are doubtful; see the notes after them.", "values": {"band_gap_eV": 0.34, "gap_type": "indirect, but nearly direct", "valence_top_at": "zone-boundary point k = (0, 0.5, −0.5)", "conduction_bottom_at": "zone-boundary point k = (0.5, 0, 0)", "least_direct_gap_eV": 0.37, "least_direct_gap_at": "zone-boundary point k = (0.5, 0, 0)", "sizes_of_the_largest_moments_within_atomic_spheres_μB": {"Fe": 4.04, "Cu": 0.93, "O": 0.14}}, "structure": {"cell": {"a": 8.301, "b": 8.34, "c": 8.543, "alpha": 118.97, "beta": 91.51, "gamma": 118.28}, "sites": [["Cu", "1a", 0, 0, 0], ["Cu", "1a", 0.4985, 0.9985, 0.4977], ["Fe", "1a", 0.1421, 0.7092, 0.8507], ["Fe", "1a", 0.6401, 0.7103, 0.3521], ["Fe", "1a", 0.8574, 0.2931, 0.1492], ["Ti", "1a", 0.359, 0.2924, 0.6482], ["P", "1a", 0.0529, 0.7947, 0.5397], ["P", "1a", 0.2434, 0.4828, 0.0361], ["P", "1a", 0.4544, 0.2061, 0.2513], ["P", "1a", 0.5445, 0.8002, 0.7507], ["P", "1a", 0.7547, 0.5229, 0.9662], ["P", "1a", 0.9446, 0.209, 0.4595], ["O", "1a", 0.0218, 0.5771, 0.3896], ["O", "1a", 0.0604, 0.8326, 0.7371], ["O", "1a", 0.0819, 0.2938, 0.0461], ["O", "1a", 0.1102, 0.193, 0.5192], ["O", "1a", 0.1677, 0.5875, 0.9806], ["O", "1a", 0.2555, 0.0352, 0.0889], ["O", "1a", 0.258, 0.9767, 0.5639], ["O", "1a", 0.3163, 0.3708, 0.8816], ["O", "1a", 0.391, 0.8329, 0.8221], ["O", "1a", 0.3981, 0.6645, 0.2316], ["O", "1a", 0.4369, 0.166, 0.4131], ["O", "1a", 0.4884, 0.5661, 0.68], ["O", "1a", 0.4995, 0.4325, 0.3232], ["O", "1a", 0.5583, 0.8369, 0.5895], ["O", "1a", 0.5986, 0.3438, 0.7671], ["O", "1a", 0.6116, 0.1756, 0.1866], ["O", "1a", 0.684, 0.6386, 0.1144], ["O", "1a", 0.743, 0.9617, 0.9109], ["O", "1a", 0.7439, 0.0321, 0.4406], ["O", "1a", 0.8214, 0.4064, 0.0136], ["O", "1a", 0.8958, 0.8203, 0.4877], ["O", "1a", 0.9177, 0.7047, 0.9486], ["O", "1a", 0.9434, 0.1705, 0.2632], ["O", "1a", 0.982, 0.4305, 0.6075]], "relaxed_in": "r²SCAN+U (U = 2.5 eV on Fe and 1.4 eV on Ti)", "starting_structure": "a calculated one from the Materials Project"}, "ground_state": {"method": "r²SCAN+U", "program": "dft", "energy_above_hull_meV_per_atom": 48, "band_gap_eV": 0.0, "magnetic_order": "ferrimagnetic", "kind_of_order_is_decided_in_this_method": false}, "notes_on_the_results": {"notes": ["Both edges belong to the majority spin.", "HSE06's run for the gap ends with other moments than the ground state's: the net moment per formula unit goes from 4.35 to 4.00 μB.", "The remaining notes are on the crystal's structure and ground state.", "The crystal's relaxation began in space group R3 with 36 atoms in the primitive cell, and didn't keep that symmetry.", "The magnetic order is undecided, since the lowest states are too close to rank with confidence.", "The magnetic order is in doubt, since the runs that ranked the orders may have filled the orbitals differently.", "The ground state's Fermi level lies about 0.2 eV below a gap of about 0.4 eV, with 1 hole between them for every 36 atoms.", "The crystal comes out as a metal with its U, which suits insulators: a U favours moments, and an order of charges or orbitals that would open a gap can be missed."]}, "run_times": {"this_property": ["HSE06 single point with band energies, 3 runs (36 atoms, 48 k-points, spin-polarised): from 3.1 min to 4.6 min (both of those: bands at 5 k-points) on 32 vCPUs (AMD EPYC), summing to 12 min.", "PBEsol+U single point, 2 runs (36 atoms, 8 k-points, spin-polarised): 26 to 30 s each on 4 vCPUs (AMD EPYC).", "PBEsol+U search for the lowest filling of the orbitals (36 atoms, 8 k-points, spin-polarised, light settings): 91 s on 4 vCPUs (AMD EPYC).", "Together these used 6.4 vCPU-hours."]}}